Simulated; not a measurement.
{"material": "amorphous SiO₂/largely crystalline HfO₂ with an oxide layer of 75% Ge and 25% Ta", "family": "dipole layers between amorphous silica and largely crystalline hafnia", "design": {"dopant": "Ta", "codopant": "Ge", "share": 75}, "added_cations_1e14_per_cm2": {"Ge": 5.44, "Ta": 1.81}, "method": "Learned potentials made this structure. NEP89 quenched the two films, and PET-MAD relaxed them, and then, with every mass set to 25 u, melted the middle of the stack at 5000 K, held it at 3200 K for 4.5 ps, cooled it to 1400 K in 9 ps and then to 100 K, and relaxed it. r²SCAN at 500 eV (PAW, Γ point, dipole correction) then relaxed it for up to 12 steps, towards 0.12 eV/Å. Atoms tagged 0 stayed where the potentials put them, and those tagged 2 moved as one body. The undoped stacks' and crystalline oxides' values were calculated beforehand in the DFT code, with the same PAW files. A threshold shift is the vacuum step of a blank, which is the same stack with a layer of HfO₂, less this stack's.", "check_against_measurements": "This method missed its check: for six elements, differences between mean shifts were 0.32 V off, where 0.25 was allowed and predicting no change gives 0.44. That supports a large change's direction, and not its size. The other quantities are unchecked. No measured shift was compared for Ge.", "limits": "There is no silicon channel, gate metal or fixed charge, and the layer was put at the interface by hand. The potentials have no explicit long-range electrostatics. PET-MAD's energies favour large dipoles more than r²SCAN's do, so it probably exaggerates differences between layers. The slab's free faces can set its gap. The melt's height is fixed by an assumed volume for each oxide, which the added thickness mostly repeats.", "note": "This is one small glass. Its step scatters from glass to glass by 0.6 to 1.2 V, depending on the layer, so only the mean of many is a prediction. A state's shares are as the DFT code divides it among the atoms, and another division would give other shares.", "zero_of_the_shifts": "The blank only adds HfO₂ to HfO₂, which should shift nothing, yet its vacuum step lies 0.26 ± 0.05 V from that of the stack with no layer, for an unknown cause. So the zero of these shifts is unsure by about that much, and those from the blank were mostly more negative than the measured ones. This layer's mean shift is negative from the blank and positive from the stack with no layer, so the calculation doesn't show which way it moves a threshold.", "threshold_shift_of_all_cells_V": {"mean": -0.209, "standard_error": 0.072, "cells": 126, "mean_from_the_stack_with_no_layer": 0.06}, "r2SCAN": {"vacuum_step_hafnia_less_silica_eV": -0.621, "slab_gap_eV": 3.876, "highest_filled_state_shares": {"Si": 0.0, "O": 0.95, "Hf": 0.05, "Ge": 0.0, "Ta": 0.0}, "lowest_empty_state_shares": {"Si": 0.07, "O": 0.62, "Hf": 0.07, "Ge": 0.23, "Ta": 0.02}, "threshold_shift_V": -1.22, "largest_force_left_eV_per_angstrom": 0.096, "dopants": {"Ge": {"effective_coordination_number": 4.13, "oxygen_bond_angstrom": 1.753, "share_of_its_oxygens_on_Si": 0.5, "share_of_its_oxygens_on_Hf": 0.33}, "Ta": {"effective_coordination_number": 4.49, "oxygen_bond_angstrom": 1.894, "share_of_its_oxygens_on_Si": 0.0, "share_of_its_oxygens_on_Hf": 0.56}}, "Si_O_Si_bridges": 41, "oxygens_on_one_Si": 14, "O_O_bonds": 0}, "structure_from_the_learned_potentials": {"cell_angstrom": [10.5, 10.5, 29.0], "elements": "Si O O O O Si Si O O O Si O Si O O Si Si O Si Si O O O O O O O Si O O Si O O O O O O O Si O Si Si O O Si O Si O O O O Si O O O O Si O O O Si O O Si O O Si O O Si Si Si O O O O Hf O O Hf Hf O O O O O Hf O O O O O Hf O O O Hf O O O O O O Hf O O Hf Hf Hf O O O O O Hf O O Hf Hf Hf O O Hf O O Hf O O O O Hf Hf O O Hf O Hf O Hf Hf O Hf Hf O O O Ge Ge Ge Ta O O O Ge O O O O O O O O Ge O Ta O O O Ge", "tags": "1111101001001000110101010100110100111100100110101001001000011110010110111121112112111211121211222122111121221212211111122222212121221122221222221111111111111111111111111", "positions_angstrom": [[6.014, 3.009, 11.767], [6.935, 3.918, 12.764], [3.807, 10.0, 10.72], [4.279, 9.97, 13.623], [9.647, 2.983, 10.19], [1.683, 9.349, 5.744], [9.196, 6.819, 9.423], [3.358, 4.165, 8.34], [4.925, 0.256, 5.502], [8.597, 8.159, 10.026], [9.61, 0.079, 5.929], [5.833, 0.377, 7.969], [1.41, 0.502, 13.331], [0.012, 7.313, 8.621], [5.95, 8.423, 5.173], [5.747, 9.278, 8.239], [8.379, 1.999, 9.831], [0.0, 1.139, 13.72], [7.364, 8.308, 6.017], [1.281, 5.014, 13.038], [2.105, 6.207, 7.588], [7.833, 9.435, 12.063], [8.967, 1.576, 5.751], [9.515, 2.66, 15.772], [4.511, 8.769, 7.293], [6.251, 9.269, 9.808], [7.072, 8.589, 7.6], [4.584, 9.181, 5.699], [7.009, 8.684, 14.489], [1.99, 0.98, 11.905], [1.116, 0.447, 8.05], [1.319, 4.454, 14.567], [8.209, 4.13, 6.441], [3.106, 8.949, 5.021], [9.49, 5.674, 10.516], [1.267, 9.386, 13.459], [8.521, 0.382, 10.054], [2.719, 4.773, 12.325], [8.014, 2.541, 6.673], [8.266, 6.064, 8.341], [7.779, 9.482, 10.429], [0.682, 6.831, 7.216], [0.907, 7.991, 6.138], [9.4, 5.302, 15.64], [7.063, 8.299, 12.919], [1.533, 2.036, 8.035], [8.313, 8.953, 15.424], [8.243, 2.182, 8.245], [1.297, 4.812, 9.697], [2.145, 10.183, 7.056], [6.48, 2.259, 6.265], [2.639, 0.595, 10.466], [10.131, 0.107, 7.486], [10.202, 5.732, 6.56], [4.899, 3.905, 10.994], [7.892, 6.78, 5.848], [8.597, 5.654, 6.792], [3.987, 2.076, 7.075], [8.492, 9.428, 5.609], [2.51, 1.22, 14.394], [10.462, 4.37, 10.569], [3.622, 6.055, 10.112], [7.028, 2.369, 10.687], [5.31, 1.259, 6.706], [0.48, 10.253, 5.05], [3.364, 1.839, 9.717], [3.064, 2.584, 8.273], [1.425, 10.476, 9.57], [4.95, 5.883, 12.605], [2.675, 5.5, 8.908], [4.022, 5.192, 11.487], [1.751, 7.831, 13.353], [6.3, 5.534, 15.024], [9.568, 10.16, 19.222], [1.978, 9.382, 22.165], [4.622, 7.618, 15.729], [7.326, 9.48, 18.717], [3.756, 5.936, 20.161], [8.976, 9.382, 22.163], [2.613, 1.191, 16.666], [2.052, 6.613, 19.29], [3.728, 9.056, 23.978], [10.45, 7.504, 18.932], [8.459, 0.066, 15.302], [6.941, 3.424, 16.572], [1.974, 1.41, 21.963], [8.783, 1.513, 19.674], [0.44, 5.173, 20.15], [1.057, 5.438, 17.461], [5.477, 4.131, 22.163], [3.223, 9.679, 16.65], [8.978, 4.134, 22.167], [5.704, 6.606, 19.834], [2.321, 8.592, 19.278], [3.727, 1.364, 23.918], [0.226, 6.616, 23.928], [3.729, 10.495, 22.447], [7.24, 5.321, 20.38], [7.227, 6.614, 23.923], [1.978, 4.134, 22.162], [0.195, 1.934, 20.147], [3.252, 6.797, 17.571], [7.285, 0.181, 20.345], [4.499, 2.215, 20.082], [0.23, 3.804, 23.977], [9.402, 3.237, 18.455], [5.477, 7.91, 23.553], [0.226, 10.497, 22.448], [6.124, 1.718, 17.35], [7.226, 3.805, 23.979], [1.667, 2.967, 17.072], [0.226, 9.058, 23.976], [8.975, 1.411, 21.967], [5.782, 10.169, 17.607], [0.998, 3.362, 19.192], [6.208, 2.569, 19.19], [2.918, 3.331, 19.71], [0.695, 9.537, 18.286], [8.993, 6.307, 19.824], [8.976, 7.911, 23.554], [8.978, 6.662, 21.969], [3.728, 6.614, 23.925], [5.476, 2.659, 23.553], [5.475, 1.41, 21.967], [0.227, 1.364, 23.92], [3.985, 9.82, 18.675], [7.225, 9.056, 23.978], [4.162, 1.516, 18.085], [5.475, 6.658, 21.97], [4.676, 1.595, 15.638], [8.977, 2.659, 23.553], [1.976, 7.912, 23.557], [2.002, 0.509, 18.482], [9.54, 8.01, 15.006], [0.227, 5.249, 22.454], [5.478, 9.381, 22.161], [3.728, 5.248, 22.452], [7.228, 1.363, 23.924], [9.888, 6.931, 16.705], [7.228, 5.246, 22.452], [1.976, 6.662, 21.972], [1.977, 2.659, 23.549], [7.228, 10.497, 22.45], [3.727, 3.805, 23.977], [2.282, 7.285, 14.772], [7.628, 6.766, 12.804], [4.179, 9.057, 12.13], [1.899, 4.508, 16.202], [2.858, 7.991, 16.264], [8.679, 4.003, 16.815], [5.65, 8.221, 12.157], [8.262, 8.495, 17.026], [3.646, 4.597, 16.043], [4.337, 1.155, 14.004], [3.947, 0.31, 20.37], [7.912, 0.962, 17.888], [0.61, 0.368, 16.43], [1.073, 8.178, 16.798], [0.819, 6.583, 12.901], [7.65, 7.74, 19.695], [8.683, 5.705, 17.942], [5.818, 5.846, 17.965], [9.883, 1.043, 15.364], [2.921, 7.872, 12.229], [4.994, 5.922, 16.332], [0.278, 4.131, 12.146], [5.174, 1.925, 12.688], [5.317, 8.489, 19.338], [6.516, 5.521, 13.292]]}, "structure_after_r2SCAN": {"cell_angstrom": [10.5, 10.5, 29.0], "elements": "Si O O O O Si Si O O O Si O Si O O Si Si O Si Si O O O O O O O Si O O Si O O O O O O O Si O Si Si O O Si O Si O O O O Si O O O O Si O O O Si O O Si O O Si O O Si Si Si O O O O Hf O O Hf Hf O O O O O Hf O O O O O Hf O O O Hf O O O O O O Hf O O Hf Hf Hf O O O O O Hf O O Hf Hf Hf O O Hf O O Hf O O O O Hf Hf O O Hf O Hf O Hf Hf O Hf Hf O O O Ge Ge Ge Ta O O O Ge O O O O O O O O Ge O Ta O O O Ge", "tags": "1111101001001000110101010100110100111100100110101001001000011110010110111121112112111211121211222122111121221212211111122222212121221122221222221111111111111111111111111", "positions_angstrom": [[6.055, 3.158, 11.756], [6.932, 4.113, 12.757], [3.81, 10.078, 10.78], [4.253, 10.207, 13.688], [9.683, 3.028, 10.199], [1.683, 9.349, 5.744], [9.185, 6.848, 9.419], [3.358, 4.165, 8.34], [4.925, 0.256, 5.502], [8.593, 8.201, 10.002], [9.61, 0.079, 5.929], [5.833, 0.377, 7.969], [1.423, 0.736, 13.327], [0.012, 7.313, 8.621], [5.95, 8.423, 5.173], [5.747, 9.278, 8.239], [8.398, 2.062, 9.837], [0.029, 1.421, 13.697], [7.364, 8.308, 6.017], [1.313, 5.216, 13.014], [2.105, 6.207, 7.588], [7.913, 9.551, 12.038], [8.967, 1.576, 5.751], [9.544, 3.099, 15.708], [4.511, 8.769, 7.293], [6.249, 9.278, 9.81], [7.072, 8.589, 7.6], [4.584, 9.181, 5.699], [7.09, 8.985, 14.516], [1.972, 1.14, 11.865], [1.116, 0.447, 8.05], [1.396, 4.694, 14.548], [8.209, 4.13, 6.441], [3.106, 8.949, 5.021], [9.488, 5.718, 10.522], [1.3, 9.62, 13.468], [8.506, 0.442, 10.033], [2.759, 4.963, 12.316], [8.014, 2.541, 6.673], [8.266, 6.064, 8.341], [7.786, 9.532, 10.412], [0.682, 6.831, 7.216], [0.907, 7.991, 6.138], [9.488, 5.762, 15.586], [7.136, 8.5, 12.98], [1.533, 2.036, 8.035], [8.386, 9.379, 15.409], [8.243, 2.182, 8.245], [1.305, 4.837, 9.704], [2.145, 10.183, 7.056], [6.48, 2.259, 6.265], [2.638, 0.648, 10.475], [10.131, 0.107, 7.486], [10.202, 5.732, 6.56], [4.904, 4.003, 10.98], [7.892, 6.78, 5.848], [8.597, 5.654, 6.792], [3.987, 2.076, 7.075], [8.492, 9.428, 5.609], [2.53, 1.506, 14.344], [10.474, 4.425, 10.587], [3.624, 6.135, 10.053], [7.078, 2.512, 10.689], [5.31, 1.259, 6.706], [0.48, 10.253, 5.05], [3.385, 1.864, 9.706], [3.064, 2.584, 8.273], [1.447, 10.488, 9.57], [5.025, 6.096, 12.434], [2.675, 5.5, 8.908], [4.052, 5.318, 11.436], [1.736, 8.041, 13.403], [6.209, 5.894, 14.942], [9.607, 10.677, 19.168], [2.075, 10.003, 22.112], [4.591, 8.056, 15.609], [7.397, 10.027, 18.682], [3.864, 6.468, 20.155], [9.074, 10.003, 22.11], [2.652, 1.653, 16.624], [2.147, 7.132, 19.324], [3.826, 9.676, 23.924], [10.522, 8.021, 18.88], [8.464, 0.494, 15.235], [7.003, 3.942, 16.507], [2.071, 2.03, 21.91], [8.88, 2.043, 19.613], [0.52, 5.733, 20.115], [1.098, 5.899, 17.407], [5.574, 4.751, 22.11], [3.289, 10.143, 16.61], [9.075, 4.755, 22.114], [5.794, 7.161, 19.784], [2.388, 9.098, 19.267], [3.824, 1.984, 23.865], [0.323, 7.236, 23.875], [3.826, 11.116, 22.394], [7.322, 5.877, 20.329], [7.325, 7.235, 23.87], [2.076, 4.754, 22.109], [0.304, 2.429, 20.063], [3.31, 7.288, 17.571], [7.358, 0.76, 20.29], [4.535, 2.789, 19.998], [0.327, 4.425, 23.924], [9.464, 3.756, 18.418], [5.574, 8.53, 23.5], [0.324, 11.118, 22.395], [6.167, 2.24, 17.288], [7.323, 4.425, 23.926], [1.691, 3.416, 17.063], [0.324, 9.678, 23.924], [9.072, 2.031, 21.914], [5.84, 10.705, 17.579], [1.053, 3.907, 19.132], [6.228, 3.126, 19.102], [2.972, 3.931, 19.601], [0.737, 10.03, 18.262], [9.066, 6.848, 19.772], [9.074, 8.531, 23.501], [9.076, 7.282, 21.916], [3.826, 7.234, 23.872], [5.574, 3.279, 23.5], [5.572, 2.03, 21.914], [0.324, 1.984, 23.867], [4.039, 10.341, 18.652], [7.323, 9.676, 23.925], [4.193, 2.054, 18.013], [5.572, 7.278, 21.917], [4.697, 2.014, 15.57], [9.075, 3.279, 23.5], [2.074, 8.532, 23.504], [2.077, 0.977, 18.44], [9.626, 8.462, 14.976], [0.325, 5.87, 22.401], [5.576, 10.001, 22.108], [3.825, 5.868, 22.399], [7.325, 1.983, 23.871], [9.993, 7.388, 16.671], [7.325, 5.866, 22.398], [2.073, 7.282, 21.919], [2.075, 3.279, 23.496], [7.326, 11.117, 22.397], [3.824, 4.425, 23.924], [2.183, 7.535, 14.873], [7.685, 6.964, 12.849], [4.202, 9.228, 12.243], [1.936, 4.943, 16.174], [2.88, 8.446, 16.243], [8.75, 4.482, 16.758], [5.695, 8.448, 12.284], [8.362, 8.993, 17.014], [3.679, 5.03, 16.088], [4.354, 1.403, 13.996], [4.032, 0.882, 20.313], [7.97, 1.506, 17.83], [0.618, 0.837, 16.423], [1.13, 8.694, 16.774], [0.838, 6.784, 12.894], [7.722, 8.278, 19.642], [8.763, 6.197, 17.893], [5.899, 6.42, 17.894], [9.894, 1.469, 15.334], [2.973, 8.022, 12.355], [4.994, 6.396, 16.304], [0.322, 4.273, 12.164], [5.256, 2.042, 12.656], [5.387, 9.038, 19.326], [6.522, 5.734, 13.242]]}, "run_times": ["melt and quench of 2 cells with the learned potential PET-MAD, 64 runs (169 atoms): 2,138 to 6,758 s each on 4 vCPUs (AMD EPYC, Intel Xeon).", "r²SCAN relaxation, 127 runs (169 atoms): 109 to 902 s each on 16 vCPUs (AMD EPYC, Intel Xeon).", "HSE06 single point, 4 runs (169 atoms): 449 to 876 s each on 16 vCPUs (AMD EPYC, Intel Xeon)."]}